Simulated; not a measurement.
{"formula": "LiCl·H2O", "space_group": "Cmcm", "property": "point defect", "of": {"defect": "Li vacancy", "site": ["Li", "4c", 0, 0.3197, 0.25]}, "method": {"name": "r²SCAN supercell at one k-point, searched from several starting structures in PBEsol, corrected for its size, and set against HSE06's band edges", "program": "VASP 6.6.1, with our DFT code for the band edges and the permittivity, and pydefect 0.10.1 for the correction"}, "notes": ["The remaining notes are on the crystal's structure and ground state.", "The gap in r²SCAN is typically 20 to 30% too narrow, by our tests."], "caution": "Some of these results are doubtful; see the notes after them.", "structure": {"cell": {"a": 7.592, "b": 7.681, "c": 7.591}, "sites": [["Li", "4a", 0, 0, 0], ["Li", "4c", 0, 0.3197, 0.25], ["O", "8f", 0, 0.2652, 0.507], ["H", "16h", 0.1004, 0.3147, 0.5705], ["Cl", "8g", 0.2389, 0.0248, 0.25]], "relaxed_in": "r²SCAN", "starting_structure": "a measured one from the Crystallography Open Database"}, "values": {"stable_charges": null, "transition_levels": null, "formation_energy_with_fermi_level_at_valence_band_top_eV": null, "formation_energy_with_fermi_level_in_mid_gap_eV": null}, "ground_state": {"method": "r²SCAN", "program": "our DFT code", "energy_above_hull_meV_per_atom": 0, "magnetic_order": "none"}, "notes_on_the_results": {"notes": ["Charges from +3 to −1 were calculated, in a supercell of 80 atoms whose images lie 10.7 Å apart. There, at one mean-value k-point, away from Γ, VASP relaxed 15 defect structures with PBEsol, and then, with r²SCAN, the best at each charge that the defect held. A relaxation stops, often at its first step in the second functional, once it is predicted to gain under 4 meV more in the first or 8 meV in the second, and that gain is counted. One that runs out of steps may have up to 50 meV left. The size correction (after Kumagai and Oba) uses a static permittivity of 8.6 to 9.5 by axis. Of two sites it is on the one that is lowest at a charge of −1, by 0.05 eV in PBEsol. Its other charges were started only there, and on another site its levels may differ.", "The band edges are HSE06's, by our DFT code, 6.9 eV apart. Aligned by the mean electrostatic potential, HSE06's valence-band top lies 0.59 eV below r²SCAN's, and its conduction-band bottom 0.20 eV above r²SCAN's, whose gap is 6.15 eV with the supercell's settings. Unless it is said below, a deep level stays put while those edges move, so its depth changes by that edge's shift.", "The defect's levels aren't settled, since at a charge of +3 the whole cell rearranged. Started from the same rearrangement, the perfect supercell gains nothing that matters in PBEsol, so the rearrangement is the defect's own, and reaches too far for this cell.", "The study goes on without counting those runs of the defect, so none of the numbers below is settled. As the Fermi level rises through the gap, the defect's charge goes from 0 to −1. (0/−1) lies 2.00 eV above the valence-band top and 4.95 eV below the conduction-band bottom: its hole traps itself on and around one Cl (one with 3 Li neighbours). That comes from the closed shell's own orbital, counted from the band edge, which avoids the self-interaction that spreads such a carrier. This level moves with that edge, so HSE06's shift is no part of its depth.", "At a charge of −1, its 2 nearest O (at first 2.00 Å away) move about 0.15 Å outwards. At a charge of 0 the defect has the trapped hole. 65% of its orbital is on one Cl, with 30% on one O nearby. The Cl's 3 bonds to Li, of 2.51 to 2.57 Å, lengthen by between 0.19 and 0.72 Å. The Cl moves 0.42 Å relative to those neighbours. Of the atoms that hold it, one Cl and one O close from 3.33 to 2.44 Å. Farther out, one H at 4.26 Å moves most, by 1.79 Å inwards.", "Formation energy, not settled: 0.12 eV with the Fermi level in mid-gap (1.59 eV at the valence-band top and −3.35 eV at the conduction-band bottom), under the conditions of growth that favour the defect most, with a chemical potential, counted from the element at 0 K, of −2.99 eV for Li, in equilibrium with Cl₂ gas at 1000 K and 1 bar and solid LiCl·2H₂O (structure by analogy). Under the conditions that favour it least, it costs 0.55 eV more. Where the energy is below zero, the defect would form until it had moved the Fermi level.", "At a charge of 0 the defect can capture an electron from the conduction-band bottom, which frees 4.95 eV. Its luminescence isn't settled, since its levels aren't, so these numbers are only for information. The atoms then rearrange, by 4.9 amu^½ Å in mass-weighted distance, and give 1.80 eV to phonons, so the emission peaks at 3.15 eV. Of that relaxation, 0.52 eV is the correction for the cell's size, mostly for the ions' polarisation beyond it. The motion and its forces are only those within the cell. An atom moves by 1.5 Å or more, so that distance is too long if a like site lies nearer. By the forces that set off that motion, the phonons' mean energy is 78 meV, and so the Huang–Rhys factor is 23. That makes the band 0.88 eV wide at half its height in the cold, and 0.93 eV at 300 K. The two states' parabolas cross 1.4 eV up, which is the classical barrier to capture without light. Any error in HSE06's gap passes into these energies.", "At a charge of +3 and −1 at least one starting structure didn't settle, or rearranged the whole cell, and is left out.", "These further numbers aren't settled. Another state at a charge of +3 isn't counted, since the whole cell rearranged. If it is counted, then by r²SCAN's own states, at +3, +2, +1, 0 and −1, without the trapped one, (+3/−1) lies 0.83 eV above the valence-band top."], "on_the_method": {"known_error": "This sort of defect wasn't checked systematically, but donors' levels deeper than 0.1 eV were 0.4 eV from measured ones on average, and anion vacancies' 0.6 eV; formation energies were 0.5 eV off for Schottky and Frenkel pairs, nearly all in halides, and a like calculation of neutral oxygen vacancies was 0.8 eV off."}}, "run_times": {"this_property": ["Our DFT code, r²SCAN single point (20 atoms, 36 k-points): 7 s on 4 vCPUs (AMD EPYC).", "Our DFT code, HSE06 single point with band energies (20 atoms, 32 k-points, bands at 1 k-point): 22 s on 16 vCPUs (AMD EPYC).", "Our DFT code, r²SCAN single point with band energies (20 atoms, 108 k-points, bands at 4 k-points): 10 s on 4 vCPUs (AMD EPYC).", "Our DFT code, r²SCAN DFPT Γ-point phonons, permittivity and Born charges with their ground state (20 atoms, 36 k-points, further k-points of its own for the field's response): 22 s on 16 vCPUs (AMD EPYC).", "pydefect, finite-size charge corrections, 27 runs: 1 to 3 s each on 4 vCPUs, summing to 62 s.", "Its runs, timed or not, include those on the perfect crystal, and any on an element, but not those behind its hull of competing phases."]}}